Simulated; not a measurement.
{"formula": "C10H3Br2Cl2IN2", "space_group": "P1", "property": "relaxed structure and formation energy", "method": {"name": "r²SCAN+rVV10", "program": "dft", "known_error": "On molecular and organic crystals with hydrogen in our tests, none with a Hubbard U, it put 14 formation energies 0.1 eV per atom below their measured enthalpies, and made volumes 5% too small, on average. Its competing phases and elements may have used any of our builds. Put on one zero, their energies agreed within 0.13 meV per atom in nine of ten, but about one magnetic run in fifty ended in another state."}, "notes": ["The values with spin–orbit coupling rest on a further run, with no atom moved. All the others leave it out.", "The hull is built from a list of measured and predicted phases of these elements, in the same method. Most of those were relaxed by a learned potential and then loosely by DFT, which in a few left the potential's cell as it was.", "The cohesive energy is relative to free atoms, and not to free molecules.", "An organic compound can lie far above the hull and still keep, since its bonds change only over high barriers.", "The groups are judged by their atoms' distances, and leave out bonds to metals.", "A label such as C1 counts that element's sites, in the structure's order.", "Our list of phases has no other structure of this formula, so none was compared.", "In a crystal of molecules, the gap in r²SCAN+rVV10 was typically 35 to 45% narrower than by G₀W₀ in our tests."], "values": {"formation_energy_eV_per_atom": 0.101, "energy_above_hull_meV_per_atom": 297, "cohesive_energy_eV_per_atom": 4.94, "band_gap_eV": 3.31, "gap_is_direct": false, "least_direct_gap_eV": 3.33, "density_g_per_cm3": 2.58, "volume_Å3_per_atom": 16.36, "magnetic_order": "none", "formation_energy_with_spin_orbit_eV_per_atom": 0.102, "band_gap_with_spin_orbit_eV": 3.23, "least_direct_gap_with_spin_orbit_eV": 3.28, "covalent_groups_of_non_metals_per_formula_unit": {"C10H3Br2Cl2IN2": 1}, "dimensions_of_bonding": 0, "is_polar": true, "nearest_neighbours_Å": {"C–H": 1.08, "C–N": 1.32, "C–C": 1.39, "C–Cl": 1.72, "C–Br": 1.88, "C–I": 2.09}, "neighbours": {"C1, C4, C7 and C9": "3 C at 1.39 to 1.48 Å", "C2 and C11": "2 C at 1.40 Å (117 to 118° apart) and 1 I at 2.09 Å", "C3, C8, C12 and C16": "1 H at 1.08 to 1.09 Å, 1 N at 1.33 Å and 1 C at 1.39 Å (N–C–C 122°)", "C5, C6, C10 and C19": "2 C at 1.39 to 1.40 Å (120° apart) and 1 Br at 1.88 to 1.89 Å", "C13, C14, C18 and C20": "1 N at 1.32 Å, 1 C at 1.39 to 1.40 Å (N–C–C 123 to 125°) and 1 Cl at 1.72 to 1.74 Å", "C15 and C17": "1 H at 1.08 Å and 2 C at 1.39 Å (C–C–C 117 to 118°)", "H1, H2, H3, H4, H5 and H6": "1 C at 1.08 to 1.09 Å", "N1, N2, N3 and N4": "2 C at 1.32 to 1.33 Å (118 to 119° apart)", "I1 and I2": "1 C at 2.09 Å", "Br1, Br2, Br3 and Br4": "1 C at 1.88 to 1.89 Å", "Cl1, Cl2, Cl3 and Cl4": "1 C at 1.72 to 1.74 Å"}, "lowest_mixture_of_other_formulas": [{"formula": "C", "share_of_atoms": 0.5}, {"formula": "NH4Cl", "space_group": "P-43m", "share_of_atoms": 0.225, "formation_energy_eV_per_atom": -0.706, "structure_is_from": "the Materials Project"}, {"formula": "IBr3", "space_group": "P-1", "share_of_atoms": 0.117, "formation_energy_eV_per_atom": -0.043, "structure_is_by_analogy": true}, {"formula": "ICl3", "space_group": "P-1", "share_of_atoms": 0.083, "formation_energy_eV_per_atom": -0.355, "structure_is_from": "the Materials Project"}, {"formula": "N2", "space_group": "P4_2/mnm", "share_of_atoms": 0.062, "formation_energy_eV_per_atom": -0.047, "structure_is_from": "the Materials Project"}, {"formula": "Br2", "share_of_atoms": 0.013}], "energy_above_that_mixture_meV_per_atom": 297}, "measured": ["Measured at 110 K: a = 6.890 Å, b = 9.064 Å, c = 11.774 Å, α = 90.77°, β = 101.42° and γ = 111.34° (Journal of Organic Chemistry, 2013; COD 4028474). The relaxed volume is 2.1% smaller. In the measured cell, the relaxed fractional coordinates put every atom but H within 0.08 Å of its measured place, and every H within 0.17 Å. A measured place of H is often rough, above all where it was found with X-rays, which hardly see H and put it too near the atom that it is bonded to.", "Measured: volume 16.71 Å³/atom (110 K, diffraction)."], "structure": {"cell": {"a": 6.813, "b": 9.011, "c": 11.722, "alpha": 90.53, "beta": 101.25, "gamma": 111.47}, "sites": [["C", "1a", 0, 0, 0], ["C", "1a", 0.0023, 0.852, 0.965], ["C", "1a", 0.0549, 0.4723, 0.3301], ["C", "1a", 0.0562, 0.0569, 0.1252], ["C", "1a", 0.0834, 0.515, 0.4479], ["C", "1a", 0.2688, 0.1412, 0.1836], ["C", "1a", 0.2896, 0.6054, 0.5124], ["C", "1a", 0.3143, 0.1828, 0.3026], ["C", "1a", 0.334, 0.664, 0.6368], ["C", "1a", 0.3467, 0.8177, 0.6681], ["C", "1a", 0.3747, 0.5717, 0.7268], ["C", "1a", 0.4049, 0.8751, 0.7848], ["C", "1a", 0.4155, 0.5916, 0.3385], ["C", "1a", 0.4324, 0.6409, 0.842], ["C", "1a", 0.4613, 0.6443, 0.4559], ["C", "1a", 0.8911, 0.0332, 0.7966], ["C", "1a", 0.8953, 0.0221, 0.1891], ["C", "1a", 0.9386, 0.8028, 0.8455], ["C", "1a", 0.9403, 0.0896, 0.9133], ["C", "1a", 0.9585, 0.0726, 0.3075], ["H", "1a", 0.4176, 0.995, 0.8108], ["H", "1a", 0.4792, 0.2451, 0.3502], ["H", "1a", 0.6246, 0.7133, 0.5024], ["H", "1a", 0.7278, 0.9563, 0.1479], ["H", "1a", 0.8498, 0.1034, 0.728], ["H", "1a", 0.8951, 0.4058, 0.2775], ["N", "1a", 0.16, 0.1482, 0.364], ["N", "1a", 0.2197, 0.511, 0.276], ["N", "1a", 0.4492, 0.7881, 0.8696], ["N", "1a", 0.8888, 0.8908, 0.764], ["I", "1a", 0.0995, 0.7117, 0.0879], ["I", "1a", 0.3451, 0.3369, 0.6848], ["Br", "1a", 0.2846, 0.9504, 0.5537], ["Br", "1a", 0.4966, 0.1949, 0.1029], ["Br", "1a", 0.843, 0.4507, 0.5187], ["Br", "1a", 0.9246, 0.2881, 0.9517], ["Cl", "1a", 0.4888, 0.5356, 0.9571], ["Cl", "1a", 0.6262, 0.633, 0.2661], ["Cl", "1a", 0.7612, 0.0355, 0.3894], ["Cl", "1a", 0.9147, 0.6149, 0.7966]], "relaxed_in": "r²SCAN+rVV10", "before_relaxation": {"source": "a measured one from the Crystallography Open Database", "space_group": "P1", "cell": {"a": 6.89, "b": 9.064, "c": 11.774, "alpha": 90.77, "beta": 101.42, "gamma": 111.34}, "sites": [["C", "1a", 0, 0, 0], ["C", "1a", 0.001, 0.8522, 0.9648], ["C", "1a", 0.0545, 0.4742, 0.3306], ["C", "1a", 0.0595, 0.0584, 0.1258], ["C", "1a", 0.0853, 0.5182, 0.4482], ["C", "1a", 0.2696, 0.1411, 0.1831], ["C", "1a", 0.2895, 0.6074, 0.5125], ["C", "1a", 0.3171, 0.1831, 0.302], ["C", "1a", 0.3351, 0.6652, 0.6374], ["C", "1a", 0.3478, 0.8182, 0.6696], ["C", "1a", 0.3748, 0.5729, 0.7266], ["C", "1a", 0.4057, 0.8753, 0.7866], ["C", "1a", 0.4114, 0.5921, 0.3382], ["C", "1a", 0.4314, 0.6417, 0.8418], ["C", "1a", 0.4592, 0.6458, 0.4558], ["C", "1a", 0.8925, 0.0331, 0.7972], ["C", "1a", 0.9008, 0.024, 0.1897], ["C", "1a", 0.9382, 0.8032, 0.8455], ["C", "1a", 0.9423, 0.0894, 0.9137], ["C", "1a", 0.9672, 0.0744, 0.3085], ["H", "1a", 0.4145, 0.9797, 0.8069], ["H", "1a", 0.462, 0.238, 0.3404], ["H", "1a", 0.6016, 0.706, 0.4958], ["H", "1a", 0.7544, 0.969, 0.1542], ["H", "1a", 0.8597, 0.0978, 0.7396], ["H", "1a", 0.9139, 0.4151, 0.2875], ["N", "1a", 0.1667, 0.1492, 0.3647], ["N", "1a", 0.2174, 0.5127, 0.2758], ["N", "1a", 0.4492, 0.7883, 0.8712], ["N", "1a", 0.8893, 0.8908, 0.7639], ["I", "1a", 0.0958, 0.7123, 0.0864], ["I", "1a", 0.3454, 0.3401, 0.684], ["Br", "1a", 0.2901, 0.9516, 0.5569], ["Br", "1a", 0.4932, 0.1931, 0.1023], ["Br", "1a", 0.8483, 0.4548, 0.5185], ["Br", "1a", 0.9273, 0.287, 0.952], ["Cl", "1a", 0.4868, 0.536, 0.9558], ["Cl", "1a", 0.6177, 0.6331, 0.2653], ["Cl", "1a", 0.7742, 0.0391, 0.3909], ["Cl", "1a", 0.9149, 0.6164, 0.7964]]}}, "notes_on_the_results": {"notes": ["DFT reaches this structure both by itself and after a learned potential has taken the relaxation's first steps. No distortion of lower symmetry was looked for, except any that an order of spins or orbitals brings, so the crystal may be unstable against one.", "The strongest bonds, judged by their lengths, form separate C₁₀H₃N₂IBr₂Cl₂ groups, and the shortest contact between those is H–Br at 2.85 Å. Between atoms other than H it is N–I at 3.04 Å.", "The formation energy is relative to graphite, H₂ molecules, N₂ molecules, solid I₂, solid Br₂ and Cl₂ molecules.", "No moments survive from a start with parallel spins.", "The band gap is indirect, from a point near k = (−0.44, 0.2, 0.02) to the zone-boundary point k = (0, 0, 0.5). The least direct gap lies at the zone-boundary point k = (0.5, 0, −0.5). Here k is in the reciprocal axes of the conventional cell."]}, "run_times": {"relaxation_and_ground_state": ["The learned potential PET-MAD, first guess at the structure, which DFT may not use (40 atoms): 49 s on 4 vCPUs (AMD EPYC).", "r²SCAN+rVV10 single point, 3 runs (40 atoms): from 9 s (12 k-points) to 32 s (18 k-points, spin-polarised) on 16 vCPUs (AMD EPYC), summing to 66 s.", "r²SCAN+rVV10 relaxation, 4 runs (40 atoms): from 20 s (12 k-points, 5 steps) to 64 s (72 k-points, 2 steps) on 16 vCPUs, summing to 2.6 min.", "r²SCAN+rVV10 single point with band energies, 2 runs (40 atoms, 18 k-points): 31 s (bands at 54 k-points) and 57 s (bands at 96 k-points) on 16 vCPUs (AMD EPYC).", "r²SCAN+rVV10+SOC single point with band energies (40 atoms, 12 k-points, bands at 12 k-points): 39 s on 16 vCPUs (Intel Xeon).", "Together these used 96 vCPU-minutes."]}}